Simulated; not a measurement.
{"formula": "Rb2BaNpS4", "space_group": "P2/m", "property": "effective masses", "method": {"name": "r²SCAN+rVV10 without spin–orbit coupling or phonons, as the bare bands' conductivity masses, averaged over each edge's carriers at 300 K", "program": "The DFT code and BoltzTraP2 26.3.1", "known_error": "We have no test on magnets or on bands as narrow as its electrons', whose masses depend strongly on the functional, and whose real carriers often hop as small polarons."}, "notes": ["A carrier's mass is the harmonic mean over directions.", "The distance to the next band is the least at one k-point, among the states within 0.1 eV of the edge.", "A density-of-states mass is that of one band with both spins which would hold as many carriers.", "The moments are held in their order, which a real crystal may have lost at 300 K. Another order, even of nearly the same energy, can halve or double a heavy mass.", "In reality an actinide's 5f bands are much changed by spin–orbit coupling and by correlation, which are left out, so the figures for any edge that is made of them are only a rough guide.", "Coordinates of k are in the reciprocal axes of the conventional cell.", "The remaining notes are on the crystal's structure and ground state.", "A partly filled 5f shell has several states in r²SCAN, and a calculation can end in one that is up to 0.1 eV per atom above the lowest, with another gap and another ranking of the magnetic orders.", "The ground state's moments on neptunium are the spins alone, without the orbital moments that spin–orbit coupling brings. The real moments on neptunium, and their order, may be quite different, or they may vanish.", "r²SCAN puts the filled 5f levels of neptunium too high and the empty ones too low, so the real gap may be much wider than r²SCAN's.", "r²SCAN+rVV10 can choose the wrong magnetic order, or give one to a crystal that really has none."], "caution": "Some of these results are doubtful; see the notes after them.", "values": {"electron_mass_mₑ": 9.3, "electron_masses_by_direction_mₑ": {"along b": 5.0, "at 3° from a": 10, "at 3° from the normal to the ab plane": 45}, "electron_density_of_states_mass_mₑ": 8.0, "effective_density_of_conduction_states_at_300_K_per_cm3": 5.7e+20, "conduction_bottom_at": "zone-boundary point k = (0, 0.5, 0)", "distance_to_the_next_conduction_band_of_its_spin_eV": 0.0, "distance_to_the_conduction_bottom_of_the_other_spin_eV": 0.92, "hole_mass_mₑ": 2.0, "hole_masses_by_direction_mₑ": {"along a": 1.2, "along b": 1.9, "normal to the ab plane": 7.4}, "hole_density_of_states_mass_mₑ": 1.3, "effective_density_of_valence_states_at_300_K_per_cm3": 3.8e+19, "valence_top_at": "zone-boundary point k = (0.5, 0.5, −0.5)", "distance_to_the_next_valence_band_of_its_spin_eV": 0.17, "distance_to_the_valence_top_of_the_other_spin_eV": 0.61}, "structure": {"cell": {"a": 7.663, "b": 4.262, "c": 7.925, "beta": 107.99}, "sites": [["Rb", "1a", 0, 0, 0], ["Rb", "1e", 0.5, 0.5, 0], ["Ba", "1f", 0, 0.5, 0.5], ["Np", "1g", 0.5, 0, 0.5], ["S", "2m", 0.2771, 0, 0.7009], ["S", "2n", 0.2954, 0.5, 0.3055]], "relaxed_in": "r²SCAN+rVV10", "starting_structure": "a calculated one from the Alexandria database"}, "ground_state": {"method": "r²SCAN+rVV10", "program": "dft", "energy_above_hull_meV_per_atom": 37, "magnetic_order": "ferromagnetic", "kind_of_order_is_decided_in_this_method": false}, "notes_on_the_results": {"notes": ["HSE06 puts the conduction bottom at zone-boundary point k = (0, 0.5, 0.5), so the electrons' masses may differ from these.", "HSE06 puts the valence top at Γ, so the holes' masses may differ from these.", "The gap of these bands, 0.87 eV, is well under HSE06's, 2.20, so their edges may be other states than the real ones, or have other shapes.", "The remaining notes are on the crystal's structure and ground state.", "The magnetic order is undecided, since the lowest states are too close to rank with confidence."]}, "run_times": {"this_property": ["r²SCAN+rVV10 single point with band energies, 6 runs (8 atoms, 160 k-points, spin-polarised): from 31 s (bands at 72 k-points) to 77 s (bands at 320 k-points) on 16 vCPUs, summing to 5.2 min.", "BoltzTraP2, band interpolation and Boltzmann transport (8 atoms, 6 bands, 442 irreducible k-points): 6 s on 4 vCPUs (AMD EPYC).", "Together these used 84 vCPU-minutes."]}}